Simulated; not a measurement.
{"formula": "BaAu2SiSe3S", "space_group": "P1", "property": "electric field gradients and quadrupole couplings", "method": {"name": "r²SCAN+rVV10", "program": "dft", "known_error": "These runs use's own PAW data, which differ from the ground state's."}, "notes": ["The gradients are for atoms at rest. Vzz is the tensor's principal value of largest size. A coupling is the size of eQVzz/h, for the isotope's tabulated quadrupole moment Q (Stone, IAEA, INDC(NDS)-0833, 2021). A site's number counts its element's sites in the structure's order.", "Spin–orbit coupling is left out, which can move the gradients at and beside Au. In our tests it moved some heavy elements' by next to nothing, and Bi's in Bi₂Se₃ by over half."], "caution": "The crystal's structure or ground state is in some doubt; see the notes after the results.", "values": {"sites": {"Ba": {"Vzz_1e21_V_per_m2": -7.07, "asymmetry": 0.71, "isotope": "137Ba", "quadrupole_coupling_size_MHz": 40.4, "highest_NQR_line_MHz": 21.8}, "Au1": {"Vzz_1e21_V_per_m2": -39.8, "asymmetry": 0.07, "Vzz_axis": "towards a neighbouring Se", "isotope": "197Au", "quadrupole_coupling_size_MHz": 527, "highest_NQR_line_MHz": 264}, "Au2": {"Vzz_1e21_V_per_m2": -40.3, "asymmetry": 0.05, "Vzz_axis": "along its bonds to S and Se", "isotope": "197Au", "quadrupole_coupling_size_MHz": 533, "highest_NQR_line_MHz": 267}, "Si": {"Vzz_1e21_V_per_m2": -0.73, "asymmetry": 0.38}, "Se1": {"Vzz_1e21_V_per_m2": -25.5, "asymmetry": 0.65}, "Se2": {"Vzz_1e21_V_per_m2": -25.4, "asymmetry": 0.69}, "Se3": {"Vzz_1e21_V_per_m2": -25.6, "asymmetry": 0.67}, "S": {"Vzz_1e21_V_per_m2": -10.7, "asymmetry": 0.8, "isotope": "33S", "quadrupole_coupling_size_MHz": 18.0, "highest_NQR_line_MHz": 9.89}}}, "structure": {"cell": {"a": 6.518, "b": 6.527, "c": 6.517, "alpha": 74.21, "beta": 60.23, "gamma": 60.78}, "sites": [["Ba", "1a", 0, 0, 0], ["Au", "1a", 0.1731, 0.3166, 0.3244], ["Au", "1a", 0.8344, 0.6671, 0.6837], ["Si", "1a", 0.4877, 0.5002, 0.5113], ["Se", "1a", 0.4648, 0.5118, 0.1677], ["Se", "1a", 0.5375, 0.8301, 0.4942], ["Se", "1a", 0.8411, 0.1634, 0.5232], ["S", "1a", 0.1521, 0.4924, 0.8264]], "relaxed_in": "r²SCAN+rVV10", "starting_structure": "a calculated one from the Open Quantum Materials Database"}, "ground_state": {"method": "r²SCAN+rVV10", "program": "dft", "energy_above_hull_meV_per_atom": 46, "magnetic_order": "none"}, "notes_on_the_results": {"notes": ["By Löwdin's projections in the DFT code, Au1's d orbitals hold 9.73 electrons, and dxy + dx²−y² − (dxz + dyz)/2 − dz² is +0.17, with z along the axis of Vzz; Au2's d orbitals hold 9.72 electrons, and dxy + dx²−y² − (dxz + dyz)/2 − dz² is +0.18, with z along the axis of Vzz. These counts move charge from anions to cations, so they compare only between sites with like neighbours, and to about 0.03 electron. A positive imbalance makes Vzz more positive, but uneven p orbitals, which aren't counted, often outweigh it.", "The gradient at Au1 and Au2 is less sure than the known error says. Those of linear gold(I) were 11 to 38% too small, and those of square-planar gold(III) up to 1.9 mm/s off, most of all where the measured one is near zero.", "The remaining notes are on the crystal's structure and ground state.", "At its size, the gap in r²SCAN+rVV10 is typically 20 to 40% too narrow, by our tests, and can be under half the real one."]}, "run_times": {"this_property": ["r²SCAN+rVV10 single point with electric field gradients (8 atoms, 6×6×6 k-mesh): 87 s on 4 vCPUs (Intel Xeon).", "r²SCAN+rVV10 single point (8 atoms, 6×6×6 k-mesh): 20 s on 16 vCPUs (AMD EPYC).", "Together these used 11 vCPU-minutes."]}}